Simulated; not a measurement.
{"material": "amorphous Si₆₃Al₃₂Ca₅ oxide", "nominal_atomic_percent": {"Al": 11.47, "Ca": 1.79, "O": 64.16, "Si": 22.58}, "how_its_cells_were_made": "The learned potential PET-MAD-S 1.6 cooled 6 melts of about 101 atoms (starting temperature 3800 to 4300 K) at 83 to 95 K/ps, with its pressure corrected to DFT's, to 45% of their starting temperature, and then to 300 K in a few ps. VASP, in r²SCAN+rVV10 without spin, then relaxed each glass's atoms and volume at 0 K. Springs kept the hot anions from pairing. So fast a quench leaves more disorder than a real glass has, and the composition may really crystallise or unmix.", "cell": "Number 6 of 6. One cell's values scatter about the glass's.", "atoms_in_the_cell": {"Al": 12, "Ca": 2, "O": 66, "Si": 23}, "structure": {"method": "A learned potential's quench, last relaxed in r²SCAN+rVV10 by our DFT code.", "cubic_cell_side_angstrom": 11.35, "positions_angstrom": {"Al": [[0.73, 7.18, 0.55], [8.51, 2.83, 6.61], [3.77, 4.04, 9.84], [8.52, 9.71, 5.58], [2.29, 10.62, 2.67], [9.4, 2.99, 9.21], [5.27, 2.92, 1.19], [0.69, 5.86, 3.72], [0.26, 3.84, 7.85], [4.46, 4.09, 7.11], [0.1, 2.18, 1.43], [6.99, 3.54, 2.97]], "Ca": [[10.87, 0.6, 7.13], [5.67, 0.6, 3.27]], "O": [[9.97, 1.29, 9.2], [11.25, 8.7, 0.48], [6.91, 3.77, 1.2], [4.36, 8.1, 9.67], [8.06, 2.21, 3.32], [10.73, 2.64, 3.21], [7.51, 10.9, 6.37], [5.0, 10.65, 5.75], [9.84, 10.38, 10.37], [10.23, 10.35, 5.57], [9.46, 1.83, 5.52], [2.08, 4.08, 10.06], [4.52, 3.74, 11.29], [2.66, 0.44, 6.38], [5.78, 9.93, 8.28], [2.04, 7.28, 8.91], [7.67, 6.7, 8.58], [9.87, 3.53, 7.46], [5.92, 7.58, 6.69], [0.27, 5.96, 10.77], [8.78, 9.43, 1.25], [5.24, 5.25, 5.92], [8.48, 8.37, 6.66], [1.12, 2.31, 7.5], [4.33, 7.45, 4.47], [7.0, 5.04, 3.8], [7.04, 3.4, 5.87], [5.18, 1.13, 1.03], [5.19, 3.33, 8.55], [11.03, 3.77, 9.51], [1.23, 2.08, 5.03], [7.45, 5.98, 11.11], [3.66, 5.12, 8.36], [2.41, 7.51, 0.15], [3.44, 3.02, 6.28], [7.81, 5.88, 6.17], [1.17, 5.23, 7.37], [1.58, 1.95, 2.37], [0.33, 3.67, 0.7], [6.08, 1.35, 10.01], [0.94, 10.83, 3.78], [2.76, 9.32, 5.4], [1.66, 7.1, 4.37], [5.69, 1.08, 7.43], [2.18, 10.99, 0.98], [1.5, 4.34, 3.72], [7.96, 9.42, 3.91], [8.55, 3.66, 10.54], [8.78, 7.2, 2.54], [5.24, 10.32, 10.85], [0.83, 0.37, 10.1], [7.78, 2.44, 8.23], [2.37, 9.7, 9.95], [3.27, 6.82, 6.67], [10.43, 9.05, 3.29], [3.44, 0.76, 10.32], [6.82, 8.46, 10.27], [10.43, 1.12, 0.56], [0.06, 6.43, 2.07], [9.25, 7.81, 10.48], [2.81, 8.95, 2.81], [3.54, 0.01, 3.8], [9.17, 4.88, 1.53], [10.31, 5.5, 3.99], [9.81, 0.26, 3.39], [5.41, 2.8, 2.95]], "Si": [[8.06, 4.6, 0.36], [6.84, 4.91, 5.37], [7.81, 7.21, 10.12], [5.53, 9.21, 9.72], [2.83, 8.17, 4.2], [2.78, 8.14, 10.09], [0.63, 4.42, 10.69], [6.03, 10.9, 6.99], [10.59, 0.46, 10.46], [4.95, 0.55, 10.89], [9.49, 1.75, 3.88], [2.19, 11.1, 10.75], [2.21, 2.01, 6.32], [1.07, 2.82, 3.62], [7.51, 7.2, 7.06], [6.23, 2.05, 8.59], [9.79, 9.08, 11.35], [3.42, 10.78, 5.33], [2.4, 6.13, 7.86], [9.84, 5.98, 2.53], [10.79, 10.44, 4.02], [4.67, 6.9, 5.93], [8.91, 8.8, 2.75]]}}, "density": {"method": "The volume that VASP's r²SCAN+rVV10 gave after the learned potential's quench.", "known_error": "It was 4% from the measured density (root mean square) in 45 oxide glasses and dense films.", "g_per_cm3": 2.39}, "thermal_conductivity": {"method": "Calculated by the harmonic theory of Allen and Feldman, in r²SCAN+rVV10 without spin, by our plane-wave PAW DFT code. That relaxed the cell's atoms again at its volume, to 0.003 eV/Å, and found its force constants by perturbation theory, at 500 eV and Γ. They were interpolated to 4×4×4 wavevectors, with the long-ranged forces of the Born charges. A mode's diffusivity sums its couplings to the others by the heat flux, and we gave that sum's delta function a Gaussian's standard deviation of 1.4 meV, which is four spacings of the lower half of the modes. The modes have Bose–Einstein statistics, and the structure is frozen at every temperature. Anharmonicity, the long free paths of sound waves, any electrons' heat and a film's interfaces are left out.", "known_error": "It usually reads low, and it failed its check on films. For about 55 bulk oxide glasses at room temperature, it gave a median 0.8 of the measured value, and 0.65 to 1.1 for eight in ten. About a quarter of those were measured as diffusivities, which we multiplied by our own heat capacities. For 19 oxide and nitride films the median was 0.8 too, but that range was 0.5 to 1.6, and it predicted the changes between one laboratory's films no better than assuming none. In–Zn and In–Ga–Zn oxides read 0.45 to 0.75, and no oxide of Hf or Zr could be checked. Other temperatures are nearly unchecked, and the cold values can be much lower still, as Si₃N₄'s was at 100 K.", "at_300_k_w_per_m_k": 0.904, "along_x_y_and_z_at_300_k_w_per_m_k": [0.917, 0.904, 0.889], "by_temperature_w_per_m_k": {"100 K": 0.438, "150 K": 0.617, "200 K": 0.743, "250 K": 0.835, "300 K": 0.904, "400 K": 0.998, "500 K": 1.06, "600 K": 1.09}}, "dielectric_response": {"method": "Perturbation theory in r²SCAN+rVV10 by our DFT code, on a shifted 2×2×2 mesh, with the ions' part from the harmonic modes at Γ. One soft mode can dominate that part in a cell.", "known_error": "These weren't themselves checked against measurements. In 356 oxide cells both constants were a median 2% above those of a method in VASP, whose static constant erred by about 25% against measured oxides. That one was 1.6 to 1.8 times too high for five of nine films with much La or Zr, and only 0.4 to 0.6 of the four highest measured constants, those of Nb₂O₅, SrTa₂O₆, LaLuO₃ and a bismuth borate.", "electronic_dielectric_constant": 2.29, "static_dielectric_constant": 5.08, "mean_born_charges_e": {"Al": 2.64, "Ca": 2.36, "O": -1.64, "Si": 3.14}}, "run_times": ["r²SCAN+rVV10 relaxation, perturbation theory with a field and Allen–Feldman sums in our DFT code (103 atoms): 453 s on 16 vCPUs (AMD EPYC)."]}